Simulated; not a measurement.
{"formula": "Sr2Te3O8", "space_group": "C2/c", "property": "refractive index and optical absorption", "method": {"name": "r²SCAN by independent particles, moved to HSE06's gap, without excitons, local fields, phonons or spin–orbit coupling", "program": "dft", "known_error": "In our tests on 54 crystals with direct gaps over 1.2 eV, it missed the refractive index measured below the gap by 3% on average, while Abbe numbers were about a quarter too high, and absorption near the edge was often only half the measured."}, "notes": ["Local fields, which are strong in a molecule or a molecular ion, would lower the index most along its bonds, and can halve the birefringence. If p, d or f levels of Te form a band edge, spin–orbit coupling mixes them, which can brighten a weak or forbidden transition, though not one that parity forbids, and can shrink the spread between polarisations.", "Coordinates of k are in the reciprocal axes of the conventional cell.", "The remaining notes are on the crystal's structure and ground state.", "The gap in r²SCAN is typically 20 to 30% too narrow, by our tests."], "structure": {"cell": {"a": 14.113, "b": 6.149, "c": 13.058, "beta": 95.86}, "sites": [["Sr", "8f", 0.224, 0.1751, 0.3521], ["Te", "4e", 0, 0.8913, 0.25], ["Te", "8f", 0.1394, 0.1481, 0.0737], ["O", "8f", 0.0568, 0.076, 0.3501], ["O", "8f", 0.1241, 0.0874, 0.6687], ["O", "8f", 0.1951, 0.3312, 0.1753], ["O", "8f", 0.2454, 0.0065, 0.0302]], "relaxed_in": "r²SCAN", "starting_structure": "a guess, made by putting other elements into another crystal's structure, and relaxing or resizing it with learned potentials"}, "values": {"refractive_index_at_long_wavelengths": 1.74, "electronic_permittivity": 3.04, "refractive_index_at_589_nm": 1.78, "refractive_index_at_589_nm_by_polarisation": {"at 44° from a": 1.74, "along b": 1.75, "at 38° from c": 1.85}, "birefringence_at_long_wavelengths": 0.1, "birefringence_at_589_nm": 0.112, "abbe_number": 30, "onset_of_direct_absorption_at_1_per_μm_eV": 5.03, "onset_above_band_gap_eV": 0.0, "onset_of_direct_absorption_at_10_per_μm_eV": 5.3, "direct_absorption_at_589_nm_per_μm": 0, "efficiency_of_an_ideal_solar_cell_0.5_μm_thick_by_direct_absorption_percent": 0.0}, "ground_state": {"method": "r²SCAN", "program": "dft", "energy_above_hull_meV_per_atom": 40, "magnetic_order": "none"}, "notes_on_the_results": {"notes": ["Every transition is moved up by 0.84 eV, which makes the least direct gap 5.03 eV, as in HSE06. That is also its band gap.", "The transition across r²SCAN's least direct gap, at the zone-boundary point k = (0.5, 0.5, −0.5), is weak: its Kane energy 2|p|²/m is 0.48 eV, as a mean over polarisations. That is summed over the 2 transitions within about 0.03 eV of the lowest. The first transition at that point whose mean Kane energy is 1 eV or more lies 1.03 eV higher.", "Some polarisation reaches 1 per μm at 5.03 eV, and at 5.23 eV all of them do, a spread of 0.20 eV. The first polarisation lies at 11° from a and the last perpendicular to the ab plane, 81° apart.", "Up to 12 eV, the mean ε₂, smoothed by 0.1 eV, has peaks of 4.3 at 6.8 eV, 2.7 at 8.5 eV and 3.2 at 10.2 eV.", "The onsets share the error of HSE06's gap. In our tests on crystals other than halides to which it gave 4 to 6 eV, HSE06 missed 14 measured band gaps by 0.4 eV on average, nearly always too narrow, and 28 edges of absorption by as much, either way."]}, "run_times": {"this_property": ["HSE06 single point with band energies (26 atoms, 9 k-points, bands at 6 k-points): 29 s on 16 vCPUs (AMD EPYC).", "r²SCAN single point with independent-particle optics (26 atoms, 36 k-points, 242 bands, k·p interpolation between the k-points): 51 s on 16 vCPUs (AMD EPYC).", "r²SCAN single point with independent-particle optics (26 atoms, 36 k-points, 1 k-point for the optics, 75 empty bands): 22 s on 16 vCPUs (AMD EPYC).", "Together these used 27 vCPU-minutes."]}}